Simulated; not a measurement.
{"formula": "Sr4FeSbO8", "space_group": "Cmmm", "property": "surface energy and band edges", "of": {"face": "(0 1 0)", "termination": "2 O, with 2 Sr at 0.18 Å beneath it as cut"}, "method": {"name": "r²SCAN+U (U = 2.5 eV on Fe) on a slab, with HSE06 for the band edges that are marked so", "program": "dft", "known_error": "Magnets with a gap are untested, and on ten faces of other crystals ionisation energies were on average 0.8 eV too low in r²SCAN and 0.4 eV off in HSE06, and up to 1.7 and 1.1 too low. No slab in those tests had a U."}, "notes": ["The slab was started in the crystal's magnetic order, and no other was tried at the face.", "The band edges are the crystal's own, and leave out the face's states in the gap.", "The moments are sizes, for each element's outermost atoms, however deep those lie. Each is within a sphere whose radius is about 0.4 of its atom's shortest bond, so a change in that bond at the face changes the value by that alone.", "The cut breaks 12.7 Sr–O (2.42 to 2.47 Å) bonds per nm², for the two new faces together.", "With a U, the d or f electrons at a face may have several states, and no other was sought.", "The slab is bare and stoichiometric. A learned potential (PET-OMat) chose its cut and starting positions, from which r²SCAN+U relaxed it, with its middle held. A reconstruction may have been missed.", "The values leave out spin–orbit coupling.", "The remaining notes are on the crystal's structure and ground state.", "In our tests on oxides, the gap in r²SCAN with a U missed measured ones by 0.5 eV on average, and was about as often too wide as too narrow.", "r²SCAN+U can choose the wrong magnetic order, or give one to a crystal that really has none."], "structure": {"cell": {"a": 5.604, "b": 12.591, "c": 5.602}, "sites": [["Sr", "4i", 0, 0.3529, 0], ["Sr", "4j", 0, 0.1445, 0.5], ["Fe", "2a", 0, 0, 0], ["Sb", "2c", 0.5, 0, 0.5], ["O", "4i", 0, 0.161, 0], ["O", "4j", 0, 0.3404, 0.5], ["O", "8o", 0.2523, 0, 0.2543]], "relaxed_in": "r²SCAN+U (U = 2.5 eV on Fe)", "starting_structure": "a guess, made by putting other elements into another crystal's structure, and relaxing or resizing it with learned potentials", "slab": {"atoms": 84, "thickness_A": 18.9, "surface_cell": {"a": 7.92, "b": 7.92, "gamma": 90.0}}}, "values": {"surface_energy_J_per_m2": 0.81, "ionisation_energy_eV": 3.74, "electron_affinity_eV": 1.21, "ionisation_energy_hse06_eV": 4.38, "electron_affinity_hse06_eV": 0.76, "gap_at_face_eV": 2.32, "filled_surface_states_above_valence_top_eV": 0.21, "tensile_surface_stress_averaged_over_directions_N_per_m": 1.5, "outer_atoms_move_out_from_slab_middle_A": {"O": -0.01}, "moment_within_spheres_of_topmost_atoms_μB": {"Fe": 3.95}, "their_moment_within_spheres_in_the_crystal_μB": {"Fe": 3.98}}, "ground_state": {"method": "r²SCAN+U", "program": "dft", "energy_above_hull_meV_per_atom": 0, "magnetic_order": "antiferromagnetic"}, "run_times": {"this_property": ["The learned potential PET-OMat, first guess at the structure, which DFT may not use (28 atoms): 12 s on 4 vCPUs (AMD EPYC).", "The learned potential PET-OMat, screening and relaxations of candidate slabs, 4 runs: from 70 s (at most 96 atoms, 1 face) to 8.8 min (at most 200 atoms, 7 faces) on 16 vCPUs (AMD EPYC), summing to 16 min.", "r²SCAN+U relaxation in a fixed cell, 6 runs (spin-polarised, cell with vacuum): from 32 s (56 atoms, 9 k-points, 4 steps) to 9.6 min (56 atoms, 6 k-points, 25 steps) on 16 vCPUs, summing to 22 min.", "r²SCAN+U single point, 16 runs (spin-polarised): from 15 s (28 atoms, 45 k-points) to 12 min (84 atoms, 48 k-points, cell with vacuum) on 16 vCPUs, summing to 31 min.", "r²SCAN+U single point with band energies, 3 runs (84 atoms, spin-polarised, cell with vacuum): from 2.3 min (9 k-points, bands at 13 k-points) to 6.8 min (15 k-points, bands at 17 k-points) on 16 vCPUs (Intel Xeon), summing to 15 min.", "r²SCAN+U single point with band energies (28 atoms, 18 k-points, bands at 1 k-point, spin-polarised): 12 s on 4 vCPUs (AMD EPYC).", "HSE06 single point with band energies (28 atoms, 18 k-points, bands at 3 k-points, spin-polarised): 47 s on 16 vCPUs (Intel Xeon).", "HSE06 single point, 3 runs (56 atoms, spin-polarised, cell with vacuum): from 3.0 min (4 k-points) to 4.7 min (6 k-points) on 16 vCPUs, summing to 12 min.", "Together these used 26 vCPU-hours.", "These runs were for 3 cuts of its faces together."]}}